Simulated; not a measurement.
{"formula": "W2RhIr5", "space_group": "Amm2", "property": "Mössbauer parameters", "of": {"nucleus": "193Ir"}, "method": {"name": "r²SCAN", "program": "dft", "known_error": "These runs use's own PAW data, which differ from the ground state's."}, "notes": ["Spin–orbit coupling is left out, which can move the gradients at and beside W and Ir. In our tests it moved some heavy elements' by next to nothing, and Bi's in Bi₂Se₃ by over half."], "values": {"sites": {"Ir1": {"isomer_shift_mm_per_s": 0.48, "quadrupole_splitting_mm_per_s": -0.78, "Vzz_1e21_V_per_m2": -5.08, "asymmetry": 0.01, "Vzz_axis": "along a"}, "Ir2": {"isomer_shift_mm_per_s": 0.52, "quadrupole_splitting_mm_per_s": -0.94, "Vzz_1e21_V_per_m2": -5.87, "asymmetry": 0.52, "Vzz_axis": "along a"}, "Ir3": {"isomer_shift_mm_per_s": 0.5, "quadrupole_splitting_mm_per_s": -0.62, "Vzz_1e21_V_per_m2": -4.0, "asymmetry": 0.26, "Vzz_axis": "along a"}}, "mean_isomer_shift_mm_per_s": 0.5}, "structure": {"cell": {"a": 4.389, "b": 5.504, "c": 9.52}, "sites": [["W", "2a", 0, 0, 0], ["W", "2b", 0.5, 0, 0.3325], ["Rh", "2a", 0, 0, 0.4986], ["Ir", "2b", 0.5, 0, 0.8312], ["Ir", "4d", 0, 0.2489, 0.7493], ["Ir", "4e", 0.5, 0.249, 0.5818]], "relaxed_in": "r²SCAN", "starting_structure": "a calculated one from the Open Quantum Materials Database"}, "ground_state": {"method": "r²SCAN", "program": "dft", "energy_above_hull_meV_per_atom": 0, "magnetic_order": "none"}, "notes_on_the_results": {"notes": ["The parameters are for atoms at rest. Velocities are for the γ ray of 73 keV. The splitting has the sign of eQVzz, for the ground level's tabulated quadrupole moment Q of +751 mb (Stone, IAEA, INDC(NDS)-0833, 2021). A site's number counts its element's sites in the structure's order.", "By Löwdin's projections in the DFT code, Ir1's d orbitals hold 7.86 electrons, and dxy + dx²−y² − (dxz + dyz)/2 − dz² is +0.03, with z along the axis of Vzz; Ir2's d orbitals hold 7.87 electrons, and dxy + dx²−y² − (dxz + dyz)/2 − dz² is +0.04, with z along the axis of Vzz; Ir3's d orbitals hold 7.87 electrons, and dxy + dx²−y² − (dxz + dyz)/2 − dz² is +0.01, with z along the axis of Vzz. These counts move charge from anions to cations, so they compare only between sites with like neighbours, and to about 0.03 electron. A positive imbalance makes Vzz more positive, but uneven p orbitals, which aren't counted, often outweigh it.", "The isomer shift is against Ir metal, from the density at the nucleus by a straight line that is fitted to the measured shifts of 7 sites. So few sites make the known error itself unsure, and five of them are complex ions, which we calculated in salts of our own choice."]}, "run_times": {"this_property": ["r²SCAN single point with electric field gradients (8 atoms, 3,744 k-points): 5.6 min on 4 vCPUs (Intel Xeon).", "r²SCAN single point with electric field gradients on a coarser k-mesh as a check (8 atoms, 1,728 k-points): 3.6 min on 4 vCPUs (Intel Xeon).", "r²SCAN single point (8 atoms, 768 k-points): 37 s on 4 vCPUs (AMD EPYC).", "Together these used 39 vCPU-minutes."]}}